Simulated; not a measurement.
{"formula": "Ti3TaO8", "space_group": "P2", "property": "magnetic ordering temperature, exchange couplings and magnons", "method": {"name": "r²SCAN+U (U = 1.4 eV on Ti) fit to collinear orders' energies, with a classical Monte Carlo", "program": "The DFT code and UppASD 6.0.2", "known_error": "On oxides and fluorides with a U it was mostly too low, and came within a quarter of the measured ordering temperature for 7 of 9 in our first test but only 1 of 11 in a second, where it gave 0.1 to 2 times the measured one, and it was far too high for a ferromagnetic iodide."}, "notes": ["These values belong to the calculated collinear order, which may well not be the real one, and another order would have others.", "The couplings are from the energies of collinear orders, with the relaxed crystal held. 14 runs were made, in cells of up to 24 atoms. The k-meshes have 72 to 80 points.", "They are fitted to E = −Σ J e·e over pairs of unit vectors, so a positive J favours parallel spins. There are 7 couplings, out to 8.8 Å, which take in those of longer bonds. The fit has no separate term for one bond within that reach. They have as many terms as there are energies, so nothing tests the fit.", "The model leaves out anisotropy, which can hold a collinear order against a small gain.", "The Curie–Weiss temperature is much rougher than an ordering temperature, and can have the wrong sign where couplings compete.", "A coupling's neighbours are the number of such pairs that an atom of its first site has, on average.", "With the same couplings, quantum spins S would have mean-field and Curie–Weiss temperatures (S + 1)/S times as large as these classical ones.", "With a U the couplings and magnons may still be too strong. Classical spins order too low, which can hide that in the temperature.", "An element's sites are numbered as they come in the structure.", "The values leave out spin–orbit coupling.", "The remaining notes are on the crystal's structure and ground state.", "r²SCAN+U can choose the wrong magnetic order, or give one to a crystal that really has none.", "A U can give moments to a compound with one d electron that really has none, as it does the metal SrVO₃, and VO₂, whose ions really pair."], "caution": "The crystal's structure or ground state is in some doubt; see the notes after the results.", "structure": {"cell": {"a": 4.623, "b": 5.563, "c": 5.018, "beta": 89.86}, "sites": [["Ti", "1a", 0, 0, 0], ["Ti", "1b", 0, 0.6707, 0.5], ["Ti", "1c", 0.5, 0.5157, 0], ["Ta", "1d", 0.5, 0.1718, 0.5], ["O", "2e", 0.228, 0.9576, 0.653], ["O", "2e", 0.2316, 0.7202, 0.1723], ["O", "2e", 0.2813, 0.2303, 0.172], ["O", "2e", 0.2695, 0.4651, 0.6709]], "relaxed_in": "r²SCAN+U (U = 1.4 eV on Ti)", "starting_structure": "a guess, made by putting other elements into another crystal's structure, and relaxing or resizing it with learned potentials"}, "values": {"curie_temperature_K": null, "mean_field_temperature_K": null, "curie_weiss_temperature_K": 2.4, "model_keeps_the_order": false, "magnon_bandwidth_meV": null, "mean_spins_with_what_they_induce_μB": {"Ti1": 1.0}, "chief_couplings": [{"pair": "Ti1–Ti1", "distance_Å": 4.62, "neighbours": 2, "J_meV": -0.18}, {"pair": "Ti1–Ti1", "distance_Å": 5.02, "neighbours": 2, "J_meV": 0.1}, {"pair": "Ti1–Ti1", "distance_Å": 5.56, "neighbours": 2, "J_meV": 0.08}, {"pair": "Ti1–Ti1", "distance_Å": 6.81, "neighbours": 2, "J_meV": 0.1}, {"pair": "Ti1–Ti1", "distance_Å": 7.23, "neighbours": 4, "J_meV": 0.03}, {"pair": "Ti1–Ti1", "distance_Å": 7.49, "neighbours": 4, "J_meV": 0.03}, {"pair": "Ti1–Ti1", "distance_Å": 8.8, "neighbours": 4, "J_meV": 0.05}]}, "ground_state": {"method": "r²SCAN+U", "program": "dft", "energy_above_hull_meV_per_atom": 13, "magnetic_order": "ferromagnetic", "kind_of_order_is_decided_in_this_method": false}, "notes_on_the_results": {"notes": ["All of one atom's couplings add up to: Ti1 +0.63 meV.", "Cooled in UppASD, the model ends in a spiral with a period of about 18 Å, 0.01 meV per spin below this order. That gain is 4.6% of the cooled state's energy. In that state the Ti1–Ti1 pairs at 4.62 Å that are parallel in this order have a mean cosine of +0.12, and the Ti1–Ti1 pairs at 7.23 Å that are parallel in this order have a mean cosine of +0.12.", "In a classical Monte Carlo (UppASD) the cooled state orders at 1.5 K, against 2.5 K in mean field. Since that state isn't the collinear order that was calculated, neither of its temperatures is given as a value.", "The remaining notes are on the crystal's structure and ground state.", "The magnetic order is undecided, since the lowest states are too close to rank with confidence.", "The gap depends on the order: in r²SCAN+U and on the same k-points, another state, with opposed spins and no net moment, has a gap that is 0.08 eV wider."]}, "run_times": {"this_property": ["r²SCAN+U single point, 14 runs (24 atoms, spin-polarised): from 14 s to 21 s (both of those: 80 k-points) on 16 vCPUs (AMD EPYC), summing to 4.2 min.", "UppASD, classical Heisenberg Monte Carlo temperature scan with the model's ground state (1 spin and 10 couplings per cell, supercells of some thousands of spins): 25 s on 16 vCPUs (Intel Xeon).", "Together these used 73 vCPU-minutes."]}}